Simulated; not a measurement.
{"formula": "Au5In2Ge", "space_group": "P1", "property": "Mössbauer parameters", "of": {"nucleus": "197Au"}, "method": {"name": "r²SCAN", "program": "dft", "known_error": "Those of linear gold(I) were 11 to 38% too small, and those of square-planar gold(III) up to 1.9 mm/s off, most of all where the measured one is near zero."}, "notes": ["Spin–orbit coupling is left out, which can move the gradients at and beside Au and In. In our tests it moved some heavy elements' by next to nothing, and Bi's in Bi₂Se₃ by over half.", "The line was fitted to shifts from −1.47 to +2.45 mm/s, so one outside that range may be further off."], "caution": "Some of these results are doubtful; see the notes after them.", "values": {"sites": {"Au1": {"isomer_shift_mm_per_s": null, "quadrupole_splitting_mm_per_s": 0.2, "Vzz_1e21_V_per_m2": 1.88, "asymmetry": 0.35, "Vzz_axis": "towards a neighbouring Au"}, "Au2": {"isomer_shift_mm_per_s": null, "quadrupole_splitting_mm_per_s": -1.06, "Vzz_1e21_V_per_m2": -9.96, "asymmetry": 0.16, "Vzz_axis": "at 52° to its shortest bond (to Ge)"}, "Au3": {"isomer_shift_mm_per_s": null, "quadrupole_splitting_mm_per_s": -0.86, "Vzz_1e21_V_per_m2": -7.96, "asymmetry": 0.36, "Vzz_axis": "towards a neighbouring Au"}, "Au4": {"isomer_shift_mm_per_s": null, "quadrupole_splitting_mm_per_s": -1.18, "Vzz_1e21_V_per_m2": -10.7, "asymmetry": 0.44, "Vzz_axis": "at 74° to its shortest bond (to Ge)"}, "Au5": {"isomer_shift_mm_per_s": null, "quadrupole_splitting_mm_per_s": -0.93, "Vzz_1e21_V_per_m2": -8.69, "asymmetry": 0.24, "Vzz_axis": "towards a neighbouring Au"}}}, "structure": {"cell": {"a": 5.468, "b": 5.483, "c": 5.551, "alpha": 98.94, "beta": 100.92, "gamma": 99.83}, "sites": [["Au", "1a", 0, 0, 0], ["Au", "1a", 0.075, 0.1158, 0.5231], ["Au", "1a", 0.5067, 0.1034, 0.9427], ["Au", "1a", 0.6296, 0.7304, 0.5419], ["Au", "1a", 0.9336, 0.4709, 0.8758], ["In", "1a", 0.0894, 0.5981, 0.3987], ["In", "1a", 0.4765, 0.6109, 1.0153], ["Ge", "1a", 0.5395, 0.1747, 0.434]], "relaxed_in": "r²SCAN", "starting_structure": "a calculated one from the Alexandria database"}, "ground_state": {"method": "r²SCAN", "program": "dft", "energy_above_hull_meV_per_atom": 67, "magnetic_order": "none"}, "notes_on_the_results": {"notes": ["The parameters are for atoms at rest. Velocities are for the γ ray of 77.3 keV. The splitting has the sign of eQVzz, for the ground level's tabulated quadrupole moment Q of +547 mb (Stone, IAEA, INDC(NDS)-0833, 2021). A site's number counts its element's sites in the structure's order.", "At Au1 the isomer shift comes out as +0.11 mm/s.", "At Au1, a coarser mesh of k-points changes the quadrupole splitting by 0.02 mm/s.", "At Au2 the isomer shift comes out as +2.46 mm/s.", "At Au3 the isomer shift comes out as +2.36 mm/s.", "At Au4 the isomer shift comes out as +2.99 mm/s.", "At Au5 the isomer shift comes out as +2.06 mm/s.", "By Löwdin's projections in the DFT code, Au2's d orbitals hold 9.66 electrons, and dxy + dx²−y² − (dxz + dyz)/2 − dz² is −0.01, with z along the axis of Vzz; Au4's d orbitals hold 9.63 electrons, and dxy + dx²−y² − (dxz + dyz)/2 − dz² is 0.00, with z along the axis of Vzz; Au5's d orbitals hold 9.67 electrons, and dxy + dx²−y² − (dxz + dyz)/2 − dz² is −0.03, with z along the axis of Vzz. These counts move charge from anions to cations, so they compare only between sites with like neighbours, and to about 0.03 electron. A positive imbalance makes Vzz more positive, but uneven p orbitals, which aren't counted, often outweigh it.", "The isomer shift is against a source in Pt, from the density at the nucleus by a straight line that is fitted to the measured shifts of 12 sites. It misses those by nearly a fifth of their range, so the shift isn't given as a value.", "The remaining notes are on the crystal's structure and ground state.", "The crystal's relaxation moved far from the starting structure."]}, "run_times": {"this_property": ["r²SCAN single point with electric field gradients (8 atoms, 2,970 k-points): 3.8 min on 16 vCPUs (Intel Xeon).", "r²SCAN single point with electric field gradients on a coarser k-mesh as a check (8 atoms, 1,400 k-points): 2.4 min on 16 vCPUs (Intel Xeon).", "r²SCAN single point (8 atoms, 672 k-points): 45 s on 16 vCPUs (AMD EPYC).", "Together these used 1.9 vCPU-hours."]}}